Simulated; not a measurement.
{"formula": "Cs2Ag2NpTe4", "space_group": "C2/m", "property": "relaxed structure and formation energy", "method": {"name": "r²SCAN+rVV10", "program": "dft", "known_error": "On compounds of Pa to Cm in our tests, with or without rVV10, it missed over 50 measured formation enthalpies by 0.07 to 0.08 eV per atom and 147 volumes by 2.2% on average."}, "notes": ["A learned potential took the relaxation's first steps, and DFT finished it. No distortion of lower symmetry was looked for, except any that an order of spins or orbitals brings, so the crystal may be unstable against one.", "The values with spin–orbit coupling rest on a further run, with no atom moved and the spins started along c. All the others leave it out. With Pa to Cm we haven't tested the coupling's effect on the formation energy against measurement, and it can differ much between functionals and between programs.", "The hull is built from a list of measured and predicted phases of these elements, in the same method. Most of those were relaxed by a learned potential and then loosely by DFT, which in a few left the potential's cell as it was.", "In our tests the cohesive energies of 22 transition metals missed by 0.4 eV per atom on average, and a compound carries its elements' errors in proportion.", "In our tests the cohesive energies of Th to Cm missed by up to 1 eV per atom.", "A label such as Te1 counts that element's sites, in the structure's order.", "The formation energy is relative to bcc Cs, fcc Ag, α-Np and trigonal Te.", "Our list of phases has no other structure of this formula, so none was compared.", "A partly filled 5f shell has several states in r²SCAN, and a calculation can end in one that is up to 0.1 eV per atom above the lowest, with another gap and another ranking of the magnetic orders.", "The moments on neptunium are the spins alone, without the orbital moment, which opposes the spin and is usually as large or larger. The real moments on neptunium, and their order, may be quite different, or they may vanish.", "Neptunium has no stable isotope, so this crystal is radioactive.", "Its gap is called direct or indirect in the zone of the magnetic cell, which is twice as large as the crystal's primitive cell and folds its bands.", "r²SCAN+rVV10 can choose the wrong magnetic order, or give one to a crystal that really has none."], "caution": "Some of these results are doubtful; see the notes after them.", "structure": {"cell": {"a": 16.447, "b": 4.526, "c": 8.935, "beta": 108.75}, "sites": [["Cs", "4i", 0.1341, 0, 0.5678], ["Ag", "4i", 0.3165, 0, 0.0158], ["Np", "2a", 0, 0, 0], ["Te", "4i", 0.1921, 0, 0.1813], ["Te", "4i", 0.4852, 0, 0.2277]], "relaxed_in": "r²SCAN+rVV10", "before_relaxation": {"source": "a calculated one from the Alexandria database", "space_group": "C2/m", "cell": {"a": 16.61, "b": 4.598, "c": 9.024, "beta": 108.24}, "sites": [["Cs", "4i", 0.1353, 0, 0.5725], ["Ag", "4i", 0.3196, 0, 0.0166], ["Np", "2a", 0, 0, 0], ["Te", "4i", 0.1913, 0, 0.1777], ["Te", "4i", 0.4875, 0, 0.2248]]}}, "values": {"formation_energy_eV_per_atom": -0.967, "energy_above_hull_meV_per_atom": 0, "cohesive_energy_eV_per_atom": 3.5, "band_gap_eV": 0.4, "gap_is_direct": false, "least_direct_gap_eV": 0.5, "density_g_per_cm3": 6.48, "volume_Å3_per_atom": 34.98, "magnetic_order": "antiferromagnetic", "kind_of_order_is_decided_in_this_method": true, "net_moment_μB_per_formula_unit": 0.0, "formation_energy_with_spin_orbit_eV_per_atom": -0.958, "band_gap_with_spin_orbit_eV": 0.36, "dimensions_of_bonding": 3, "is_polar": false, "nearest_neighbours_Å": {"Ag–Te": 2.81, "Np–Te": 3.05, "Cs–Te": 3.77}, "neighbours": {"Cs": "7 Te at 3.77 to 3.95 Å", "Ag": "4 Te (1 at 2.81, 2 at 2.84 and 1 at 2.88 Å) and 2 Ag at 3.10 Å [AgTe₄ tetrahedron, angles 105 to 115°]", "Np": "6 Te (2 at 3.05 and 4 at 3.10 Å) [NpTe₆ octahedron, angles 86 to 94°]", "Te1": "3 Ag (2 at 2.84 and 1 at 2.88 Å), 1 Np at 3.05 Å and 3 Cs (2 at 3.77 and 1 at 3.87 Å)", "Te2": "1 Ag at 2.81 Å, 2 Np at 3.10 Å and 4 Cs (2 at 3.82 and 2 at 3.95 Å)"}, "shortest_distances_of_other_pairs_Å": {"Ag–Np": 3.81}, "lowest_mixture_of_other_formulas": [{"formula": "CsAgNpTe3", "space_group": "Cmcm", "share_of_atoms": 0.667, "formation_energy_eV_per_atom": -1.032, "structure_is_from": "OQMD"}, {"formula": "CsAgTe", "space_group": "P6_3/mmc", "share_of_atoms": 0.333, "formation_energy_eV_per_atom": -0.773, "structure_is_from": "OQMD"}], "energy_above_that_mixture_meV_per_atom": -22}, "notes_on_the_results": {"notes": ["Through its 4 Te, Ag shares edges with 2 Ag and 2 Np, and corners with 2 Ag (Ag–Te–Ag 105°) and 1 Np. Through its 6 Te, Np shares edges with 4 Ag and 2 Np, and corners with 2 Ag. That count leaves out Cs.", "The relaxed crystal is itself among the listed phases, one from Alexandria.", "Spin–orbit coupling changes the gap by at most a third, and on average narrows the direct gaps by under a third of the least one, so the bands are taken not to be inverted by it. Its band edges weren't searched for again with spin–orbit coupling, so its gap with that may be too wide.", "In r²SCAN+rVV10, a gap as narrow as this crystal's is often half the real one, or less."]}, "run_times": {"relaxation_and_ground_state": ["The learned potential PET-OMat, first guess at the structure, which DFT may not use (9 atoms): 10 s on 4 vCPUs (AMD EPYC).", "r²SCAN+rVV10 single point, 4 runs (9 atoms, spin-polarised): from 53 s (36 k-points, light settings) to 74 s (36 k-points) on 4 vCPUs, summing to 4.0 min.", "r²SCAN+rVV10 single point, 8 runs (spin-polarised): from 26 s (18 atoms, 18 k-points, light settings) to 1.7 min (36 atoms, 12 k-points, light settings) on 16 vCPUs, summing to 6.8 min.", "r²SCAN+rVV10 single point (18 atoms, 64 k-points, spin-polarised): 9.7 min on 32 vCPUs (Intel Xeon).", "r²SCAN+rVV10 relaxation, 2 runs (spin-polarised): 3.9 min (9 atoms, 80 k-points, 10 steps) and 8.6 min (18 atoms, 36 k-points, 5 steps) on 16 vCPUs.", "r²SCAN+rVV10 single point with band energies, 2 runs (18 atoms, 64 k-points, spin-polarised): 5.2 min (bands at 30 k-points) and 7.5 min (bands at 154 k-points) on 32 vCPUs (AMD EPYC).", "r²SCAN+rVV10 single point with band energies (18 atoms, 18 k-points, bands at 13 k-points, spin-polarised): 2.8 min on 16 vCPUs (Intel Xeon).", "r²SCAN+rVV10+SOC single point with band energies (18 atoms, 18 k-points, bands at 13 k-points): 10 min on 16 vCPUs (Intel Xeon).", "Together these used 21 vCPU-hours."]}}